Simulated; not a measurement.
{"formula": "Mg2RhSi2", "space_group": "P4/mbm", "property": "electric field gradients and quadrupole couplings", "method": {"name": "r²SCAN", "program": "dft", "known_error": "In our tests on 74 crystals, 83 quadrupole couplings of various elements lay typically 10% from the measured ones, and within 25% four times in five, though small ones can be far off."}, "notes": ["The gradients are for atoms at rest. Vzz is the tensor's principal value of largest size. A coupling is the size of eQVzz/h, for the isotope's tabulated quadrupole moment Q (Stone, IAEA, INDC(NDS)-0833, 2021)."], "caution": "Some of these results are doubtful; see the notes after them.", "values": {"sites": {"Mg": {"Vzz_1e21_V_per_m2": -0.39, "asymmetry": 0.28, "Vzz_axis": "along c", "isotope": "25Mg", "quadrupole_coupling_size_MHz": 1.9, "highest_NQR_line_MHz": 0.562}, "Rh": {"Vzz_1e21_V_per_m2": 11.1, "asymmetry": 0.0}, "Si": {"Vzz_1e21_V_per_m2": 3.25, "asymmetry": 0.74}}}, "structure": {"cell": {"a": 6.244, "c": 4.132}, "sites": [["Mg", "4g", 0.1765, 0.6765, 0], ["Rh", "2b", 0, 0, 0.5], ["Si", "4h", 0.3666, 0.8666, 0.5]], "relaxed_in": "r²SCAN", "starting_structure": "a calculated one from the Open Quantum Materials Database"}, "ground_state": {"method": "r²SCAN", "program": "dft", "energy_above_hull_meV_per_atom": 34, "magnetic_order": "none"}, "notes_on_the_results": {"notes": ["At Rh and Si, a coarser mesh of k-points may change the gradient by up to a quarter, or by 0.04 × 10²¹ V/m² where it is small.", "The remaining notes are on the crystal's structure and ground state.", "Another structure of this formula, one from OQMD in space group C2/m, lies 23 meV per atom below the crystal."]}, "run_times": {"this_property": ["r²SCAN single point with electric field gradients (10 atoms, 2,420 k-points): 10 s on 16 vCPUs (AMD EPYC).", "r²SCAN single point with electric field gradients (10 atoms, 1,152 k-points): 21 s on 4 vCPUs (AMD EPYC).", "Together these used 4.1 vCPU-minutes."]}}